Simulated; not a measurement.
{"formula": "K3CdB5O10", "space_group": "P2_1/c", "property": "the gap and the moments in a hybrid functional", "method": {"name": "a hybrid functional, starting from the crystal as relaxed in r²SCAN", "program": "dft", "settings": {"hybrid": "B3LYP"}, "run_in": "B3LYP", "as_run": ["The DFT code calculated the crystal as relaxed in r²SCAN, with no atom moved, in B3LYP, which has 20% exact exchange at every range, with parameters fitted to molecules."], "in_general": "Bands and any moments are made self-consistent in the hybrid from the ground state's magnetic order, with atoms held and without spin–orbit coupling. The less a crystal screens, the more exact exchange it needs. In our tests against 125 nonmagnetic solids' measured gaps, HSE06 was mostly nearer where PBE0 gave under 5 eV, which averaged 0.5 too wide. PBE0 was nearer above. Beyond 6.5 eV both fell short. The DFT code gives the levels and the moments, and our own scripts find the band edges among them."}, "notes": ["The DFT code calculated the crystal as relaxed in r²SCAN, with no atom moved, in B3LYP, which has 20% exact exchange at every range, with parameters fitted to molecules."], "values": {"band_gap_by_B3LYP_in_eV": 5.93}, "structure": {"cell": {"a": 7.563, "b": 18.825, "c": 8.364, "beta": 120.75}, "sites": [["K", "4e", 0.1064, 0.0778, 0.132], ["K", "4e", 0.1334, 0.0636, 0.6959], ["K", "4e", 0.3076, 0.7471, 0.0735], ["Cd", "4e", 0.4113, 0.5891, 0.3638], ["B", "4e", 0.0251, 0.1858, 0.3461], ["B", "4e", 0.2748, 0.2178, -0.0123], ["B", "4e", 0.3558, 0.5718, 0.9839], ["B", "4e", 0.3765, 0.565, 0.7007], ["B", "4e", 0.4003, 0.1544, 0.5513], ["O", "4e", 0.07, 0.2415, 0.8836], ["O", "4e", 0.1619, 0.6667, 0.2866], ["O", "4e", 0.1802, 0.1372, 0.4466], ["O", "4e", 0.2748, 0.5462, 0.0815], ["O", "4e", 0.2811, 0.5457, 0.8017], ["O", "4e", 0.3275, 0.5279, 0.5452], ["O", "4e", 0.3057, 0.1477, 0.0033], ["O", "4e", 0.4298, 0.2319, 0.5656], ["O", "4e", 0.5024, 0.6246, 0.0487], ["O", "4e", 0.5067, 0.6226, 0.7608]], "relaxed_in": "r²SCAN", "starting_structure": "a measured one from the Crystallography Open Database"}, "notes_on_the_results": {"notes": ["Band gap (B3LYP): 5.93 eV, indirect, from a point near k = (0.33, 0, −0.4) to Γ. The least direct gap is 5.99 eV, at Γ. r²SCAN's own gap is 4.50 eV, and its least direct gap is 4.56 eV. Here k is in the reciprocal axes of the conventional cell."]}, "run_times": {"this_calculation": ["B3LYP single point with band energies (76 atoms, 6 k-points, bands at 7 k-points): 82 s on 32 vCPUs (AMD EPYC)."]}}